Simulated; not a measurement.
{"material": "amorphous SiO₂/largely crystalline HfO₂ with an oxide layer of 75% Ga and 25% Sm", "family": "dipole layers between amorphous silica and largely crystalline hafnia", "design": {"dopant": "Ga", "codopant": "Sm", "share": 25}, "added_cations_1e14_per_cm2": {"Ga": 5.44, "Sm": 1.81}, "method": "Learned potentials made this structure. NEP89 quenched the two films, and PET-MAD relaxed them, and then, with every mass set to 25 u, melted the middle of the stack at 5000 K, held it at 3200 K for 4.5 ps, cooled it to 1400 K in 9 ps and then to 100 K, and relaxed it. r²SCAN in our DFT code at 500 eV (PAW, Γ point, dipole correction) then relaxed it for up to 12 steps, towards 0.12 eV/Å. Atoms tagged 0 stayed where the potentials put them, and those tagged 2 moved as one body. The undoped stacks' and crystalline oxides' values were calculated beforehand in our DFT code, with the same PAW files. A threshold shift is the vacuum step of a blank, which is the same stack with a layer of HfO₂, less this stack's. The learned potential is poor for open 4f shells, so it melted Y in place of Sm, and only the DFT relaxation tells the two apart. There Sm is trivalent, with its 4f electrons held in the core, so their levels are left out of the gap.", "check_against_measurements": "This method missed its check: for six elements, differences between mean shifts were 0.32 V off, where 0.25 was allowed and predicting no change gives 0.44. That supports a large change's direction, and not its size. The other quantities are unchecked. No measured shift was compared for Ga. No measured shift was compared for Sm.", "limits": "There is no silicon channel, gate metal or fixed charge, and the layer was put at the interface by hand. The potentials have no explicit long-range electrostatics. PET-MAD's energies favour large dipoles more than r²SCAN's do, so it probably exaggerates differences between layers. The slab's free faces can set its gap. The melt's height is fixed by an assumed volume for each oxide, which the added thickness mostly repeats.", "note": "This is one small glass. Its step scatters from glass to glass by 0.6 to 1.2 V, depending on the layer, so only the mean of many is a prediction. A state's shares are as our DFT code divides it among the atoms, and another division would give other shares.", "caution": "Some of these results are doubtful; see the notes after them.", "zero_of_the_shifts": "The blank only adds HfO₂ to HfO₂, which should shift nothing, yet its vacuum step lies 0.26 ± 0.05 V from that of the stack with no layer, for an unknown cause. So the zero of these shifts is unsure by about that much, and those from the blank were mostly more negative than the measured ones. This layer's mean shift is negative from the blank and positive from the stack with no layer, so the calculation doesn't show which way it moves a threshold.", "threshold_shift_of_all_cells_V": {"mean": -0.118, "standard_error": 0.086, "cells": 127, "mean_from_the_stack_with_no_layer": 0.145}, "r2SCAN": {"vacuum_step_hafnia_less_silica_eV": -1.151, "slab_gap_eV": 4.043, "highest_filled_state_shares": {"O": 0.94, "Si": 0.0, "Hf": 0.01, "Ga": 0.02, "Sm": 0.02}, "lowest_empty_state_shares": {"O": 0.56, "Si": 0.01, "Hf": 0.2, "Ga": 0.21, "Sm": 0.02}, "threshold_shift_V": -0.442, "largest_force_left_eV_per_angstrom": 0.268, "dopants": {"Ga": {"effective_coordination_number": 3.91, "oxygen_bond_angstrom": 1.851, "share_of_its_oxygens_on_Si": 0.32, "share_of_its_oxygens_on_Hf": 0.73}, "Sm": {"effective_coordination_number": 4.81, "oxygen_bond_angstrom": 2.35, "share_of_its_oxygens_on_Si": 0.45, "share_of_its_oxygens_on_Hf": 0.45}}, "Si_O_Si_bridges": 43, "oxygens_on_one_Si": 10, "O_O_bonds": 0}, "structure_from_the_learned_potentials": {"cell_angstrom": [10.5, 10.5, 29.0], "elements": "O O O Si O O Si O O Si Si Si O O Si Si O Si O Si O Si Si Si O O Si O Si O O O Si Si O O Si O O Si O O Si O O O O O O O O O O Si O Si Si O O Si O O O O O O O O Si O O O O O O O Hf Hf Hf Hf Hf Hf O Hf O Hf O O O O Hf O Hf O O O Hf O O Hf O O O O O O Hf Hf O O O O Hf Hf O O O O O O O O O O Hf O O O O O Hf Hf Hf Hf O Hf O Hf O O O O O Hf O Ga Ga Sm O Sm O O O O O Ga Ga Ga O O O O O Ga", "tags": "10010000100000111011110111110010001010000100001011110011000110000111010121122221211111121222112222112211111121212121211121222121221122221212122111111111111111111111", "positions_angstrom": [[1.088, 7.294, 12.068], [1.394, 6.51, 7.613], [8.62, 4.161, 5.356], [0.161, 6.341, 11.158], [8.257, 10.079, 8.895], [5.277, 7.773, 5.827], [3.845, 8.242, 6.395], [9.301, 0.424, 6.794], [5.009, 8.553, 10.196], [4.896, 7.31, 9.106], [1.675, 0.043, 8.981], [8.517, 4.153, 8.483], [9.757, 8.275, 7.527], [2.667, 0.768, 7.944], [8.314, 10.183, 10.495], [9.737, 0.897, 12.69], [8.337, 0.741, 13.627], [6.628, 7.547, 6.681], [4.598, 6.077, 10.07], [2.928, 1.46, 11.113], [4.113, 1.977, 10.158], [7.536, 2.16, 13.704], [4.367, 3.67, 6.398], [5.838, 9.054, 11.49], [9.094, 6.294, 11.565], [1.92, 3.739, 13.584], [1.835, 3.978, 11.996], [0.657, 4.826, 11.314], [2.022, 5.938, 6.23], [6.277, 7.185, 8.248], [6.788, 10.302, 11.055], [3.202, 4.806, 6.264], [3.911, 0.792, 6.933], [8.727, 9.536, 7.445], [6.459, 2.638, 9.812], [3.847, 7.892, 7.999], [8.395, 7.64, 12.043], [3.892, 2.138, 5.975], [4.679, 3.568, 7.988], [0.535, 7.675, 8.333], [0.061, 2.708, 6.524], [8.969, 8.811, 11.052], [7.195, 4.681, 6.026], [7.486, 8.92, 6.613], [1.434, 8.998, 8.577], [0.747, 5.16, 5.513], [6.68, 8.451, 15.159], [3.81, 9.864, 6.153], [0.129, 6.921, 9.666], [9.214, 0.86, 11.14], [4.971, 9.516, 12.79], [1.754, 2.549, 11.198], [7.202, 4.192, 7.564], [10.064, 4.243, 6.175], [6.791, 7.802, 11.952], [4.557, 5.502, 11.603], [5.148, 2.332, 8.916], [7.341, 6.294, 5.965], [0.371, 0.977, 8.78], [7.078, 3.643, 10.933], [2.29, 0.111, 10.474], [2.702, 7.331, 5.641], [9.688, 4.899, 7.626], [8.979, 2.593, 8.6], [5.714, 4.137, 5.548], [3.246, 4.611, 11.538], [5.887, 4.51, 11.691], [8.087, 4.539, 10.004], [9.943, 1.676, 7.648], [4.648, 6.254, 13.051], [5.21, 1.019, 7.929], [3.253, 1.213, 12.74], [9.94, 0.848, 23.644], [3.678, 6.966, 16.321], [9.985, 3.187, 17.827], [1.191, 3.241, 21.629], [2.943, 4.658, 22.11], [1.191, 1.996, 23.216], [8.197, 7.24, 23.22], [0.736, 9.363, 16.158], [6.443, 4.66, 22.109], [8.307, 3.38, 19.422], [5.061, 1.957, 18.167], [8.111, 8.357, 19.479], [9.975, 4.379, 20.052], [3.396, 0.94, 17.183], [3.007, 9.827, 20.076], [8.202, 8.49, 21.637], [8.592, 6.55, 18.594], [1.192, 5.769, 21.829], [9.944, 9.905, 22.122], [1.194, 8.49, 21.636], [1.156, 3.65, 19.138], [6.542, 5.917, 16.055], [9.947, 8.537, 23.599], [2.942, 8.539, 23.592], [8.192, 1.994, 23.214], [2.94, 3.291, 23.585], [4.777, 9.914, 17.948], [8.136, 6.997, 15.108], [9.941, 3.29, 23.59], [4.692, 0.52, 21.826], [4.087, 10.286, 15.316], [5.906, 2.018, 13.846], [6.147, 7.279, 19.162], [9.446, 5.596, 16.098], [4.64, 8.661, 19.491], [6.441, 5.646, 18.023], [4.694, 5.773, 21.821], [1.346, 5.276, 17.94], [6.44, 3.29, 23.58], [2.842, 4.481, 20.025], [2.94, 9.907, 22.119], [6.578, 0.533, 18.208], [2.947, 6.096, 23.638], [7.142, 0.857, 16.332], [8.194, 0.517, 21.83], [7.542, 3.985, 17.631], [0.403, 10.3, 12.933], [2.614, 2.328, 18.635], [2.942, 0.85, 23.641], [7.763, 9.34, 17.837], [1.19, 0.518, 21.832], [4.69, 3.247, 21.626], [6.442, 9.908, 22.118], [6.464, 9.71, 20.016], [6.444, 6.097, 23.637], [4.519, 4.945, 18.081], [8.198, 3.241, 21.628], [8.195, 5.77, 21.826], [1.692, 1.812, 14.168], [4.435, 3.405, 19.422], [4.691, 1.996, 23.21], [4.695, 7.243, 23.216], [9.943, 6.095, 23.642], [9.944, 4.656, 22.114], [1.655, 8.46, 14.681], [1.194, 7.242, 23.221], [9.939, 9.292, 19.898], [6.445, 8.539, 23.59], [0.582, 7.861, 17.74], [4.693, 8.495, 21.634], [6.44, 0.85, 23.639], [1.385, 8.838, 19.37], [3.002, 2.15, 15.686], [7.76, 9.738, 15.921], [8.914, 3.769, 16.378], [6.014, 4.722, 14.185], [10.388, 2.235, 13.256], [4.341, 8.118, 14.737], [0.719, 0.708, 15.554], [9.34, 8.774, 15.818], [7.582, 5.898, 13.66], [9.133, 8.0, 13.471], [7.944, 3.253, 14.865], [3.032, 6.166, 17.77], [4.716, 0.606, 13.801], [0.503, 8.508, 13.231], [7.72, 2.943, 12.251], [6.412, 4.308, 19.867], [2.988, 7.442, 19.134], [1.889, 10.076, 17.748], [7.869, 1.543, 19.298], [10.215, 6.248, 17.661]]}, "structure_after_r2SCAN": {"cell_angstrom": [10.5, 10.5, 29.0], "elements": "O O O Si O O Si O O Si Si Si O O Si Si O Si O Si O Si Si Si O O Si O Si O O O Si Si O O Si O O Si O O Si O O O O O O O O O O Si O Si Si O O Si O O O O O O O O Si O O O O O O O Hf Hf Hf Hf Hf Hf O Hf O Hf O O O O Hf O Hf O O O Hf O O Hf O O O O O O Hf Hf O O O O Hf Hf O O O O O O O O O O Hf O O O O O Hf Hf Hf Hf O Hf O Hf O O O O O Hf O Ga Ga Sm O Sm O O O O O Ga Ga Ga O O O O O Ga", "tags": "10010000100000111011110111110010001010000100001011110011000110000111010121122221211111121222112222112211111121212121211121222121221122221212122111111111111111111111", "positions_angstrom": [[0.966, 7.168, 12.062], [1.394, 6.51, 7.613], [8.62, 4.161, 5.356], [0.028, 6.29, 11.092], [8.257, 10.079, 8.895], [5.277, 7.773, 5.827], [3.845, 8.242, 6.395], [9.301, 0.424, 6.794], [4.955, 8.568, 10.16], [4.896, 7.31, 9.106], [1.675, 0.043, 8.981], [8.517, 4.153, 8.483], [9.757, 8.275, 7.527], [2.667, 0.768, 7.944], [8.31, 10.166, 10.497], [9.682, 0.841, 12.76], [8.222, 0.766, 13.604], [6.628, 7.547, 6.681], [4.602, 6.052, 10.004], [2.881, 1.491, 11.057], [4.079, 2.009, 10.13], [7.423, 2.184, 13.594], [4.367, 3.67, 6.398], [5.782, 9.078, 11.442], [8.966, 6.241, 11.513], [1.848, 3.914, 13.398], [1.734, 4.001, 11.796], [0.516, 4.769, 11.103], [2.022, 5.938, 6.23], [6.277, 7.185, 8.248], [6.776, 10.297, 11.032], [3.202, 4.806, 6.264], [3.911, 0.792, 6.933], [8.727, 9.536, 7.445], [6.47, 2.588, 9.789], [3.847, 7.892, 7.999], [8.276, 7.591, 11.991], [3.892, 2.138, 5.975], [4.679, 3.568, 7.988], [0.535, 7.675, 8.333], [0.061, 2.708, 6.524], [8.904, 8.762, 11.045], [7.195, 4.681, 6.026], [7.486, 8.92, 6.613], [1.434, 8.998, 8.577], [0.747, 5.16, 5.513], [6.427, 8.499, 14.942], [3.81, 9.864, 6.153], [0.039, 6.943, 9.64], [9.24, 0.798, 11.179], [4.86, 9.57, 12.672], [1.65, 2.518, 11.121], [7.202, 4.192, 7.564], [10.064, 4.243, 6.175], [6.683, 7.789, 11.902], [4.462, 5.423, 11.488], [5.148, 2.332, 8.916], [7.341, 6.294, 5.965], [0.371, 0.977, 8.78], [7.035, 3.639, 10.892], [2.284, 0.103, 10.474], [2.702, 7.331, 5.641], [9.688, 4.899, 7.626], [8.979, 2.593, 8.6], [5.714, 4.137, 5.548], [3.14, 4.57, 11.268], [5.778, 4.43, 11.614], [8.034, 4.55, 9.978], [9.943, 1.676, 7.648], [4.428, 6.165, 12.93], [5.21, 1.019, 7.929], [3.216, 1.32, 12.674], [9.484, 0.856, 23.44], [3.398, 6.973, 16.311], [9.639, 3.107, 17.663], [0.734, 3.249, 21.424], [2.487, 4.666, 21.905], [0.734, 2.004, 23.012], [7.74, 7.248, 23.015], [0.507, 9.419, 16.016], [5.986, 4.668, 21.904], [7.87, 3.343, 19.243], [4.668, 1.99, 17.986], [7.665, 8.412, 19.274], [9.518, 4.401, 19.842], [2.941, 0.985, 16.906], [2.575, 9.83, 19.902], [7.746, 8.498, 21.432], [8.195, 6.627, 18.405], [0.736, 5.777, 21.624], [9.487, 9.913, 21.918], [0.738, 8.498, 21.431], [0.728, 3.626, 18.989], [6.162, 6.01, 15.968], [9.49, 8.545, 23.394], [2.486, 8.547, 23.388], [7.735, 2.002, 23.01], [2.484, 3.299, 23.38], [4.289, 9.957, 17.738], [7.797, 6.973, 15.001], [9.485, 3.298, 23.385], [4.235, 0.528, 21.621], [3.79, 10.364, 15.128], [5.792, 2.044, 13.639], [5.723, 7.308, 19.024], [9.123, 5.616, 15.973], [4.187, 8.694, 19.282], [6.033, 5.676, 17.917], [4.237, 5.781, 21.616], [0.931, 5.269, 17.796], [5.983, 3.298, 23.376], [2.403, 4.485, 19.83], [2.484, 9.915, 21.914], [6.119, 0.554, 17.977], [2.49, 6.104, 23.433], [6.685, 0.887, 16.103], [7.738, 0.525, 21.625], [7.194, 4.055, 17.461], [0.196, 10.143, 13.112], [2.2, 2.35, 18.408], [2.485, 0.858, 23.436], [7.301, 9.339, 17.606], [0.733, 0.526, 21.627], [4.233, 3.255, 21.421], [5.985, 9.916, 21.913], [5.998, 9.76, 19.796], [5.987, 6.105, 23.432], [4.124, 4.934, 17.924], [7.741, 3.249, 21.423], [7.738, 5.778, 21.621], [1.801, 2.023, 14.089], [3.996, 3.388, 19.225], [4.234, 2.004, 23.006], [4.238, 7.251, 23.011], [9.486, 6.103, 23.437], [9.487, 4.664, 21.909], [1.468, 8.335, 14.688], [0.737, 7.25, 23.016], [9.487, 9.31, 19.7], [5.988, 8.547, 23.385], [0.231, 7.877, 17.515], [4.236, 8.503, 21.429], [5.983, 0.858, 23.434], [0.952, 8.835, 19.205], [3.11, 2.467, 15.519], [7.445, 9.816, 15.728], [8.626, 3.8, 16.276], [5.623, 4.59, 14.237], [10.389, 2.147, 13.34], [4.034, 8.087, 14.626], [1.162, 0.815, 15.62], [9.104, 9.07, 15.642], [7.261, 5.823, 13.625], [8.975, 7.854, 13.453], [7.745, 3.255, 14.773], [2.618, 6.139, 17.677], [4.655, 0.608, 13.719], [0.331, 8.344, 13.234], [7.73, 2.933, 12.165], [5.996, 4.299, 19.68], [2.55, 7.431, 19.015], [1.465, 10.072, 17.69], [7.49, 1.508, 19.037], [9.84, 6.284, 17.54]]}, "notes_on_the_results": {"known_limit": "Where our DFT code holds a lanthanide's 4f shell in the core, it uses pslibrary's PAW files with an added f projector. That projector was set by agreement with VASP, so a repeat in VASP isn't wholly independent. "}, "run_times": ["melt and quench of 2 cells with the learned potential PET-MAD, 64 runs (164 atoms): 2,119 to 5,181 s each on 4 vCPUs (AMD EPYC, Intel Xeon).", "r²SCAN relaxation in our DFT code, 128 runs (164 atoms): 123 to 855 s each on 16 vCPUs (AMD EPYC, Intel Xeon).", "HSE06 single point in our DFT code, 4 runs (164 atoms): 440 to 937 s each on 16 vCPUs (AMD EPYC, Intel Xeon)."]}